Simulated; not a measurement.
{"formula": "SrFe2O4", "space_group": "P2_1/m", "property": "refractive index and optical absorption", "method": {"name": "r²SCAN+U by independent particles, moved to HSE06's gap, without excitons, local fields, phonons or spin–orbit coupling", "program": "dft", "known_error": "We have no test on magnets, and in our tests on 54 other crystals with direct gaps over 1.2 eV, it missed the refractive index measured below the gap by 3% on average."}, "notes": ["In a magnet one shift for all transitions is crude, and those within an ion's own shell, which colour many such crystals, are missing. Its magnetic order, with its orbitals, has less symmetry than the given structure, and so adds to any difference between polarisations. Domains, or warmth, would average that part out.", "The onsets share the error of HSE06's gap. In our tests on 44 magnetic insulators of 3d metals, HSE06 missed the measured gap, mostly an edge of absorption, by 0.7 eV on average, and was usually too wide.", "The remaining notes are on the crystal's structure and ground state.", "In our tests on oxides, the gap in r²SCAN with a U missed measured ones by 0.5 eV on average, and was about as often too wide as too narrow.", "r²SCAN+U can choose the wrong magnetic order, or give one to a crystal that really has none."], "caution": "Some of these results are doubtful; see the notes after them.", "structure": {"cell": {"a": 5.912, "b": 4.011, "c": 7.548, "beta": 101.4}, "sites": [["Sr", "2e", 0.2292, 0.25, 0.4235], ["Fe", "2e", 0.3448, 0.25, 0.8668], ["Fe", "2e", 0.8429, 0.25, 0.8906], ["O", "2e", 0.0403, 0.25, 0.6948], ["O", "2e", 0.1454, 0.25, 0.0741], ["O", "2e", 0.5568, 0.25, 0.6919], ["O", "2e", 0.6402, 0.25, 0.0734]], "relaxed_in": "r²SCAN+U (U = 2.5 eV on Fe)", "starting_structure": "a calculated one from the Open Quantum Materials Database"}, "values": {"refractive_index_at_long_wavelengths": 2.09, "electronic_permittivity": 4.38, "refractive_index_at_589_nm": 2.18, "refractive_index_at_589_nm_by_polarisation": {"perpendicular to the ab plane": 2.11, "along a": 2.2, "along b": 2.24}, "birefringence_at_long_wavelengths": 0.095, "birefringence_at_589_nm": 0.135, "abbe_number": 15, "onset_of_direct_absorption_at_1_per_μm_eV": 3.44, "onset_above_band_gap_eV": 0.52, "onset_of_direct_absorption_at_10_per_μm_eV": 3.75, "direct_absorption_at_589_nm_per_μm": 0, "efficiency_of_an_ideal_solar_cell_0.5_μm_thick_by_direct_absorption_percent": 2.2}, "ground_state": {"method": "r²SCAN+U", "program": "dft", "energy_above_hull_meV_per_atom": 20, "magnetic_order": "antiferromagnetic"}, "notes_on_the_results": {"notes": ["Every transition is moved up by 0.94 eV, which makes the least direct gap 2.92 eV, as in HSE06. That is also its band gap.", "The transition across r²SCAN+U's least direct gap is forbidden or nearly so: its Kane energy 2|p|²/m is under 0.01 eV. The first transition at that point whose mean Kane energy is 1 eV or more lies 2.01 eV higher.", "Direct absorption that is under 1 per μm, but can still matter in a thick piece, begins at the least direct gap of 2.92 eV.", "Some polarisation reaches 1 per μm at 3.07 eV, but from 3.08 to 3.36 eV none does, and only at 3.53 eV do they all. The first polarisation lies along a and the last at 15° from c, 75° apart. In between, the strongest absorption falls back to 0.53 per μm, at 3.26 eV.", "Up to 10 eV, the mean ε₂, smoothed by 0.1 eV, has a peak of 5.3 at 5.8 eV.", "Sunlight (AM1.5G) offers 2.3 mA/cm² above the band gap of 2.92 eV, of which a film 500 nm thick on a mirror, with no reflection at its front, absorbs 0.9. With only the radiative loss of a perfect absorber with that gap, a film's efficiency would be 2.2%.", "A weaker band lies below the main absorption, and the onset at 1 per μm may be either's.", "The remaining notes are on the crystal's structure and ground state.", "Another structure of this formula, a measured one (COD 1526519) in space group P2_1/c, lies 18 meV per atom below the crystal."]}, "run_times": {"this_property": ["HSE06 single point with band energies (28 atoms, 36 k-points, bands at 6 k-points, spin-polarised): 83 s on 16 vCPUs (AMD EPYC).", "r²SCAN+U single point with independent-particle optics (28 atoms, 144 k-points, 270 bands, k·p interpolation between the k-points, spin-polarised): 3.9 min on 16 vCPUs (AMD EPYC).", "r²SCAN+U single point with independent-particle optics (28 atoms, 144 k-points, 1 k-point for the optics, 99 empty bands, spin-polarised): 73 s on 16 vCPUs (AMD EPYC).", "Together these used 1.7 vCPU-hours."]}}